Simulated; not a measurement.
{"formula": "GaAl7N8", "space_group": "Cm", "property": "self-trapping of a carrier as a small polaron", "of": {"carrier": "electron"}, "method": {"name": "r²SCAN supercell at one k-point, searched from several distortions in PBEsol, with the carrier's self-interaction avoided by taking its energy from an orbital of the distorted, neutral cell and its forces from a run with a twentieth of it, and corrected for the cell's size", "program": "VASP 6.6.1, with our DFT code for the permittivities, and pydefect 0.10.1 for the correction", "known_error": "In 34 cases in oxides and halides, of which only three were free holes, it agreed with measurement on whether a carrier traps itself."}, "notes": ["The remaining notes are on the crystal's structure and ground state.", "The gap in r²SCAN is typically 20 to 30% too narrow, by our tests."], "structure": {"cell": {"a": 10.018, "b": 6.231, "c": 7.364, "beta": 132.88}, "sites": [["Ga", "2a", 0, 0, 0], ["Al", "2a", 0.0854, 0, 0.6667], ["Al", "2a", 0.5012, 0, 0.0005], ["Al", "2a", 0.5827, 0, 0.666], ["Al", "4b", 0.2511, 0.2502, 0.5007], ["Al", "4b", 0.3348, 0.2494, 0.1681], ["N", "2a", 0.3109, 0, 0.0007], ["N", "2a", 0.3929, 0, 0.6667], ["N", "2a", 0.8053, 0, 1], ["N", "2a", 0.8928, 0, 0.6602], ["N", "4b", 0.0613, 0.2506, 0.5007], ["N", "4b", 0.1471, 0.2547, 0.1709]], "relaxed_in": "r²SCAN", "starting_structure": "an ordered model of a disordered alloy, made by putting other elements into a structure from the Materials Project or the Crystallography Open Database and relaxing it with the learned potential PET-OMat"}, "values": {"trapping_energy_eV": 0.0}, "ground_state": {"method": "r²SCAN", "program": "our DFT code", "energy_above_hull_meV_per_atom": 3, "magnetic_order": "none"}, "notes_on_the_results": {"notes": ["The supercell has 64 atoms, and its images lie 9.6 Å apart. In that cell, at one mean-value k-point, away from Γ, VASP relaxed five starting distortions with PBEsol, in which none bound the electron, and then the likeliest that hadn't stayed localised with r²SCAN. In r²SCAN, at that k-point, the undistorted cell's lowest empty orbital is 71% on N, 15% on Ga and 14% on Al, counting only what lies within spheres about the atoms, which would miss much of it if it is s-like. The electron's level is the energy of the lowest empty orbital of the distorted, neutral cell.", "A localised electron is only metastable, and costs 0.62 eV more than a free one at the conduction-band bottom. So the trapping energy is given as 0. Its level lies 0.88 eV below that edge, and the distortion costs 1.50 eV.", "28% of its orbital is on one Ga, with 45% in all on four N nearby. The Ga's 4 bonds to N, of 1.94 Å, lengthen by between 0.05 and 0.14 Å. The Ga moves 0.24 Å relative to those neighbours.", "These energies already include pydefect's correction for the cell's small size, mostly for the ions' polarisation beyond it. It lowers the electron's energy by 0.25 eV and deepens its level by 0.49 eV, but those parts depend on the supercell, and only the totals belong to the crystal. The correction uses a high-frequency permittivity of 4.3 to 4.5 by axis, and a static permittivity of 7.9 to 9.2 by axis.", "A starting distortion around a single atom was calculated for Al and Ga, and for no other element. A lower state may have been missed, since the starting structures covered three of the five sites of Al."]}, "run_times": {"this_property": ["Our DFT code, r²SCAN single point (16 atoms, 63 k-points): 11 s on 4 vCPUs (Intel Xeon Platinum 8259CL).", "Our DFT code, r²SCAN DFPT Γ-point phonons, permittivity and Born charges with their ground state (16 atoms, 63 k-points, 63-point k-mesh for the density and further k-points of its own for the field's response): 81 s on 4 vCPUs (Intel Xeon 6975P-C).", "pydefect, finite-size charge corrections, 2 runs: 2 to 3 s each on 4 vCPUs (AMD EPYC)."]}}